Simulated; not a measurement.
{"formula": "SrGeV2O8", "space_group": "C2/c", "property": "dielectric response", "method": {"name": "r²SCAN perturbation theory, at 0 K", "program": "dft", "known_error": "In our tests against measurements, in r²SCAN, electronic permittivities under 5, in transition metals' compounds, were typically 10% off (4 crystals), and static ones under 20 were 4% off (85, mostly measured at room temperature)."}, "notes": ["The indices and the reflectance, at normal incidence, hold well below the gap and above the vibrations, and the polarisability is by Clausius and Mossotti's relation. A single permittivity is a mean over directions, and the single index and the reflectance follow from the mean electronic permittivity. The principal indices are listed lowest first, and the birefringence is their spread.", "Tensors have x along a and y in the plane of a and b, and a Born tensor is that of the atom at its site's listed position, with a row for each direction of the field. An element's sites are numbered in the structure's order.", "The listed frequencies are harmonic, at Γ and transverse, with each degenerate set given once. Stability away from Γ wasn't calculated.", "The remaining notes are on the crystal's structure and ground state.", "In our tests on thirteen oxides of pentavalent V, the gap in r²SCAN was from 13% narrower than the measured one to 30% wider, and more often wider."], "structure": {"cell": {"a": 16.304, "b": 5.492, "c": 8.427, "beta": 119.12}, "sites": [["Sr", "4e", 0, 0.669, 0.25], ["Ge", "4c", 0.25, 0.25, 0], ["V", "8f", 0.1469, 0.2305, 0.2655], ["O", "8f", 0.0405, 0.28, 0.0954], ["O", "8f", 0.1444, 0.0536, 0.8613], ["O", "8f", 0.1686, 0.4755, 0.414], ["O", "8f", 0.2274, 0.225, 0.1954]], "relaxed_in": "r²SCAN", "starting_structure": "a guess, made by putting other elements into another crystal's structure, and relaxing or resizing it with learned potentials"}, "values": {"static_permittivity": 9.38, "electronic_permittivity": 3.61, "ionic_permittivity": 5.77, "refractive_index": 1.9, "principal_refractive_indices": [1.858, 1.889, 1.949], "birefringence": 0.091, "reflectance_below_the_gap": 0.096, "electronic_polarisability_Å3_per_formula_unit": 18.3, "static_permittivity_tensor": [[8.04, 0, -0.67], [0, 11.1, 0], [-0.67, 0, 9.04]], "electronic_permittivity_tensor": [[3.52, 0, -0.06], [0, 3.8, 0], [-0.06, 0, 3.5]], "born_charges_e": [{"site": "Sr", "mean": 2.66, "tensor": [[2.97, 0, 0.51], [0, 2.6, 0], [-0.1, 0, 2.41]]}, {"site": "Ge", "mean": 5.12, "tensor": [[4.22, 0.16, -1.9], [0.19, 5.9, 0.56], [0.74, -0.62, 5.23]]}, {"site": "V", "mean": 3.69, "tensor": [[3.63, -0.07, 0.32], [-0.01, 4.0, 0.1], [-0.37, -0.19, 3.44]]}, {"site": "O1", "mean": -1.55, "tensor": [[-1.72, 0.43, -1.11], [0.27, -0.89, 0.21], [-0.76, 0.32, -2.05]]}, {"site": "O2", "mean": -2.1, "tensor": [[-1.31, 0.3, 0.12], [0.31, -3.35, -1.08], [-0.18, -1.02, -1.64]]}, {"site": "O3", "mean": -2.07, "tensor": [[-1.22, 0.05, 0.04], [0.09, -3.04, -1.2], [-0.23, -1.32, -1.94]]}, {"site": "O4", "mean": -1.86, "tensor": [[-2.98, -0.04, 1.33], [0.04, -0.98, -0.11], [1.22, 0.09, -1.63]]}], "infrared_active_frequencies_cm-1": [89, 105, 113, 129, 158, 160, 186, 192, 207, 215, 239, 252, 263, 265, 287, 291, 330, 336, 340, 366, 378, 379, 417, 441, 482, 484, 525, 527, 732, 745, 801, 836, 889, 909, 938, 950], "permittivity_that_each_adds": [0.57, 0.01, 0.25, 0.08, 0.0, 0.74, 0.03, 0.05, 0.06, 0.04, 0.13, 0.48, 0.05, 0.03, 0.09, 1.1, 0.02, 0.14, 0.17, 0.01, 0.03, 0.12, 0.29, 0.0, 0.07, 0.0, 0.0, 0.07, 0.54, 0.01, 0.24, 0.0, 0.26, 0.01, 0.0, 0.09], "other_optical_frequencies_cm-1": [74, 85, 104, 135, 143, 154, 154, 181, 195, 218, 223, 263, 272, 281, 320, 338, 369, 381, 409, 418, 426, 432, 437, 478, 501, 692, 706, 768, 855, 935, 944, 972, 1004], "highest_polar_longitudinal_frequency_cm-1": 1021}, "ground_state": {"method": "r²SCAN", "program": "dft", "energy_above_hull_meV_per_atom": 0, "magnetic_order": "none"}, "notes_on_the_results": {"notes": ["Of the 5.77 that the ions add to the mean permittivity, 1.10 comes from the vibration at 291 cm⁻¹ (kinetic energy 47% Ge and 45% O), 0.74 from that at 160 cm⁻¹ (51% Sr, 35% O and 13% V) and 0.57 from that at 89 cm⁻¹ (72% Sr, 11% Ge and 11% O). The polar vibrations' mean frequency, weighted by what each adds and taken over inverse squares, is 188 cm⁻¹.", "The lowest optical vibration's kinetic energy is 64% Sr and 26% O, and the highest one's 82% O and 18% V.", "The structure's symmetry forbids piezoelectricity."]}, "run_times": {"this_property": ["r²SCAN DFPT Γ-point phonons, permittivity and Born charges with their ground state (24 atoms, 36 k-points, further k-points of its own for the field's response): 83 s on 16 vCPUs (Intel Xeon)."]}}